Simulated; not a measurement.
{"formula": "Sc6InGa5", "space_group": "Immm", "property": "electric field gradients and quadrupole couplings", "method": {"name": "r²SCAN", "program": "dft", "known_error": "In our tests on 74 crystals, 83 quadrupole couplings of various elements lay typically 10% from the measured ones, and within 25% four times in five, though small ones can be far off."}, "notes": ["The gradients are for atoms at rest. Vzz is the tensor's principal value of largest size. A coupling is the size of eQVzz/h, for the isotope's tabulated quadrupole moment Q (Stone, IAEA, INDC(NDS)-0833, 2021). A site's number counts its element's sites in the structure's order.", "Spin–orbit coupling is left out, which can move the gradients at and beside In. In our tests it moved some heavy elements' by next to nothing, and Bi's in Bi₂Se₃ by over half."], "caution": "Some of these results are doubtful; see the notes after them.", "structure": {"cell": {"a": 4.77, "b": 6.773, "c": 14.304}, "sites": [["Sc", "4g", 0, 0.2617, 0], ["Sc", "8l", 0, 0.2446, 0.3291], ["In", "2b", 0, 0.5, 0.5], ["Ga", "2c", 0.5, 0.5, 0], ["Ga", "4i", 0, 0, 0.1609], ["Ga", "4j", 0.5, 0, 0.3325]], "relaxed_in": "r²SCAN", "starting_structure": "a calculated one from the Alexandria database"}, "values": {"sites": {"Sc1": {"Vzz_1e21_V_per_m2": -0.29, "asymmetry": 0.15, "isotope": "45Sc", "quadrupole_coupling_size_MHz": 1.54, "highest_NQR_line_MHz": 0.33}, "Sc2": {"Vzz_1e21_V_per_m2": 0.23, "asymmetry": 0.16, "isotope": "45Sc", "quadrupole_coupling_size_MHz": 1.2, "highest_NQR_line_MHz": 0.256}, "In": {"Vzz_1e21_V_per_m2": -0.83, "asymmetry": 0.69, "isotope": "115In", "quadrupole_coupling_size_MHz": 15.5, "highest_NQR_line_MHz": 2.49}, "Ga1": {"Vzz_1e21_V_per_m2": -1.32, "asymmetry": 0.72, "Vzz_axis": "along a", "isotope": "69Ga", "quadrupole_coupling_size_MHz": 5.45, "highest_NQR_line_MHz": 2.95}, "Ga2": {"Vzz_1e21_V_per_m2": 0.63, "asymmetry": 0.7, "Vzz_axis": "along a", "isotope": "69Ga", "quadrupole_coupling_size_MHz": 2.6, "highest_NQR_line_MHz": 1.4}, "Ga3": {"Vzz_1e21_V_per_m2": 0.23, "asymmetry": 0.24, "Vzz_axis": "along b", "isotope": "69Ga", "quadrupole_coupling_size_MHz": 0.949, "highest_NQR_line_MHz": 0.479}}}, "ground_state": {"method": "r²SCAN", "program": "dft", "energy_above_hull_meV_per_atom": 64, "magnetic_order": "none"}, "notes_on_the_results": {"notes": ["At Ga2, a coarser mesh of k-points changes the gradient by 8%.", "At Ga3, a coarser mesh of k-points changes the gradient by 19%.", "By Löwdin's projections, Ga1's p orbital along the axis of Vzz holds 0.84 electrons, and the two across it 0.83 each on average; Ga2's p orbital along the axis of Vzz holds 0.82 electrons, and the two across it 0.83 each on average; Ga3's p orbital along the axis of Vzz holds 0.83 electrons, and the two across it 0.84 each on average. These counts move charge from anions to cations, so they compare only between sites with like neighbours, and to about 0.03 electron. In our tests an imbalance of under 0.2 electron followed the gradient poorly.", "At Sc1, Sc2 and In, a coarser mesh of k-points may change the gradient by up to a quarter, or by 0.04 × 10²¹ V/m² where it is small."]}, "run_times": {"this_property": ["r²SCAN single point with electric field gradients, 2 runs (12 atoms): 9 s (432 k-points) and 17 s (960 k-points) on 16 vCPUs (AMD EPYC).", "r²SCAN single point (12 atoms, 432 k-points): 11 s on 16 vCPUs (AMD EPYC).", "Together these used 9.9 vCPU-minutes."]}}